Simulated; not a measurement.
{"formula": "Ag2O", "space_group": "Pn-3m", "property": "doping limits", "method": {"name": "r²SCAN supercells of the charged native defects, at one k-point, corrected for their size, and set against HSE06's band edges", "program": "VASP 6.6.1, with our DFT code for the band edges and the permittivity, and pydefect 0.10.1 for the correction", "known_error": "Where two crystals' limits differed by 0.75 eV or more, the one with the lower value had reached the higher measured carrier density in 26 of 26 p-type pairs, mostly against three oxides, and 36 of 47 n-type ones, and in wide gaps the limits can be too hopeful by 0.7 eV or more."}, "notes": ["A limit is the Fermi level at which the first of these native defects costs nothing, and says nothing of whether a dopant dissolves or is shallow.", "The remaining notes are on the crystal's structure and ground state.", "r²SCAN puts Cu's and Ag's filled d levels too high, so such a compound's gap is typically 0.8 to 1.5 eV too narrow, and can close."], "structure": {"origin_choice": 2, "cell": {"a": 4.757}, "sites": [["Ag", "4b", 0, 0, 0], ["O", "2a", 0.25, 0.25, 0.25]], "relaxed_in": "r²SCAN", "starting_structure": "a measured one from the Crystallography Open Database"}, "values": {"host_band_gap_eV": 1.14, "p_type_limit_above_valence_band_eV": -0.39, "n_type_limit_below_conduction_band_eV": -0.48, "growth_for_these_limits": "the one that needs the least gas"}, "ground_state": {"method": "r²SCAN", "program": "our DFT code", "energy_above_hull_meV_per_atom": 0, "magnetic_order": "none"}, "notes_on_the_results": {"notes": ["The limits are from vacancies of Ag and O; interstitial Ag and O; the antisites O on Ag and Ag on O. Net charges are in brackets, with any spin. With its electrons paired, each is taken at its usual charges, or, if it has none, at growing charges of both signs, up to one that is too great for it, and beyond 4 only as far as its ions' full charges lead. Unpaired electrons are tried where one of those states has a level for them. A listed state needn't be the defect's stable one anywhere in the gap, and at a high charge may include carriers that the host traps beside it. The supercell has 48 atoms, and its images lie 9.5 Å apart. There, at one mean-value k-point, away from Γ, VASP relaxed 28 defect structures with PBEsol, and then, with r²SCAN, each defect's best at each charge that it held. A relaxation stops, often at its first step in the second functional, once it is predicted to gain under 4 meV more in the first or 8 meV in the second, and that gain is counted. One that runs out of steps may have up to 50 meV left. The size correction (after Kumagai and Oba) uses a static permittivity of 6.9, from our DFT code's perturbation theory with r²SCAN. That functional gives this crystal a direct gap of only 0.24 eV, so the permittivity is a rough one, from a coarse k-mesh that avoids the points of high symmetry.", "Aligned by the mean electrostatic potential, HSE06's valence-band top lies 0.60 eV below r²SCAN's, and its conduction-band bottom 0.30 eV above r²SCAN's, whose gap is 0.24 eV with the supercell's settings. The chemical potentials are bounded by the crystal's competing phases, calculated in our DFT code with r²SCAN at 0 K, and by O₂ at 1000 K and 1 bar, with free energies from CODATA and the NIST-JANAF tables. Any lower form of its own formula is ignored.", "p-type limit: −0.39 eV, counted from the valence-band top into the gap, and so inside the band. Only with the Fermi level there would interstitial Ag (+) cost nothing. This is with chemical potentials, counted from the elements at 0 K, of −0.07 eV for Ag and −0.30 eV for O, in equilibrium with solid Ag₃O from the Materials Project. By these energies the crystal can't form from O₂ at 1000 K and 1 bar (−1.10 eV for O), so the growth that needs the least of that gas is taken, whether or not it is the best. For p-type doping it is usually the worst.", "In that growth, with the Fermi level at the valence-band top, the formation energies, in the order in which the donors would pin it, are 0.39 eV for interstitial Ag (+), 0.49 eV for Ag on O (+) and 3.35 eV for O on Ag (+). Interstitial Ag (+) has 2 O at 2.50 Å and 6 Ag at 2.73 Å.", "n-type limit: −0.48 eV, counted from the conduction-band bottom into the gap, and so inside the band. Only with the Fermi level there would the Ag vacancy (−) cost nothing. This is in the same growth.", "In that growth, with the Fermi level at the conduction-band bottom, the formation energies, in the order in which the acceptors would pin it, are 0.48 eV for the Ag vacancy (−), 1.99 eV for interstitial O (2−), 1.33 eV for interstitial O (−, spin 1/2) and 2.41 eV for O on Ag (−). Where a defect costs more at a greater charge, by these energies it never takes that charge with the Fermi level in the gap. For Ag on O (−) and Ag on O (3−) there is only a rough estimate from PBEsol, by which each would pin the Fermi level later. Around the Ag vacancy (−), its 2 nearest O (at first 2.06 Å away) move about 0.25 Å inwards.", "The O vacancy (2+), the O vacancy (+), O on Ag (3+), Ag on O (3+) and Ag on O (2+) are left out, since each doesn't hold that charge here, and takes electrons from the valence band or from distant atoms. O on Ag (3−) is left out, since it doesn't hold that charge here, and gives electrons to the conduction band or to distant atoms. Whether a defect holds a charge was tested only in PBEsol or r²SCAN, so a state that is left out might be held with the Fermi level between r²SCAN's band edge and HSE06's. Both limits lie beyond r²SCAN's own band edges, so such a state could pin the Fermi level sooner. A hole or an electron in a wide orbital that is made of a band's own states is taken to move with that band's edge from r²SCAN to HSE06. The formation energies above include that change, which is 1.20 eV for O on Ag (+)."]}, "run_times": {"this_property": ["Our DFT code, r²SCAN single point (6 atoms, 5×5×5 k-mesh): 7 s on 4 vCPUs (Intel Xeon).", "Our DFT code, HSE06 single point (6 atoms, 128 k-points): 10 s on 16 vCPUs (AMD EPYC).", "Our DFT code, r²SCAN single point with band energies (6 atoms, 256 k-points, bands at 4 k-points): 9 s on 4 vCPUs (Intel Xeon).", "Our DFT code, r²SCAN DFPT permittivity and Born charges with their ground state (6 atoms, 5×5×5 k-mesh): 2.3 min on 4 vCPUs (Intel Xeon).", "Our DFT code, r²SCAN DFPT Γ-point phonons with their ground state (6 atoms, 5×5×5 k-mesh): 10 min on 4 vCPUs (Intel Xeon).", "pydefect, finite-size charge corrections, 35 runs: 2 to 4 s each on 4 vCPUs, summing to 77 s.", "Its runs, timed or not, include those on the perfect crystal, and any on an element, but not those behind its hull of competing phases."]}}